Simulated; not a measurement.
{"formula": "CaMg2", "space_group": "P6_3/mmc", "property": "relaxed structure and ground state", "method": {"name": "r²SCANh", "program": "dft", "in_general": "The crystal is relaxed with density functional theory in a plane-wave PAW code, using r²SCANh, a hybrid of r²SCAN with a tenth of exact exchange, with spin. DFT starts from a learned potential's guess (PET-MAD or PET-OMat) where that lies near the starting structure, and from the starting structure too where the guess goes far. A few collinear magnetic orders are tried wherever a moment survives, and the relaxation keeps the starting symmetry unless such an order lowers it. All this is at 0 K, for perfectly ordered crystals, without zero-point energy, spin–orbit coupling, a Hubbard U or long-range dispersion forces. Here r²SCAN relaxes each crystal first and searches its magnetic orders. r²SCANh then relaxes it again on a coarser k-mesh, and its energy is corrected to the usual mesh by the change that r²SCAN shows between the two. That leaves an error of about 2 meV per atom in an insulator, and up to 20 in a metal. Where both functionals give a crystal no moments and a gap of over 0.15 eV, and r²SCAN shows that the coarser mesh displaces its structure, that is corrected in the same way."}, "notes": ["r²SCANh began from r²SCAN's result, and ran on a coarser k-mesh. Its energy is corrected to the usual mesh by the change that r²SCAN shows between the two, which in a metal leaves it uncertain by 5 to 20 meV per atom."], "structure": {"cell": {"a": 6.2, "c": 10.228}, "sites": [["Ca", "4f", "1/3", "2/3", 0.0608], ["Mg", "2a", 0, 0, 0], ["Mg", "6h", 0.8317, 0.6634, 0.25]], "relaxed_in": "r²SCANh", "starting_structure": "a measured one from the Crystallography Open Database", "before_relaxation": {"space_group": "P6_3/mmc", "cell": {"a": 6.261, "c": 10.157}, "sites": [["Ca", "4f", "1/3", "2/3", 0.0619], ["Mg", "2a", 0, 0, 0], ["Mg", "6h", 0.8313, 0.6626, 0.25]]}}, "values": {"volume_Å3_per_atom": 28.37, "density_g_per_cm3": 1.73, "formation_energy_eV_per_atom": -0.127, "band_gap_eV": 0.0, "magnetic_order": "none"}, "measured": ["Measured at an unlisted temperature: a = 6.261 Å and c = 10.157 Å (Amerioun et al., Inorganic Chemistry, 2003; COD 4313238). The relaxed volume is 1.2% smaller. In the measured cell, the relaxed fractional coordinates put every atom within 0.02 Å of its measured place."], "notes_on_the_results": {"notes": ["Relaxed CaMg₂: space group P6_3/mmc, 12 atoms in the primitive cell, 28.37 Å³ per atom, 1.73 g/cm³", "Neighbours: Ca has 12 Mg (3 at 3.63, 3 at 3.64 and 6 at 3.65 Å) and 4 Ca (3 at 3.79 and 1 at 3.87 Å). Mg1 has 6 Mg at 3.13 Å and 6 Ca at 3.63 Å [icosahedron]. Mg2 has 6 Mg (2 at 3.07 and 4 at 3.13 Å) and 6 Ca (2 at 3.64 and 4 at 3.65 Å) [icosahedron].", "Formation energy: −0.127 eV per atom, from fcc Ca (space group Fm-3m) and hcp Mg (space group P6_3/mmc).", "Magnetism: no moments. No lower state with moments came from a search in r²SCAN.", "r²SCAN had relaxed the crystal to 28.26 Å³ per atom.", "Band gap (r²SCANh): none, so it is a metal."]}, "run_times": {"this_calculation": ["r²SCAN single point, 10 runs (12 atoms): from 4 s (48 k-points) to 22 s (144 k-points, spin-polarised, light settings) on 4 vCPUs (AMD EPYC), summing to 2.0 min.", "r²SCAN single point, 2 runs (24 atoms, 72 k-points, spin-polarised, light settings): 10 to 17 s each on 16 vCPUs (AMD EPYC).", "r²SCAN relaxation, 2 runs (12 atoms): 6 s (320 k-points, 4 steps) and 13 s (144 k-points, 6 steps) on 16 vCPUs (AMD EPYC).", "r²SCANh relaxation (12 atoms, 48 k-points, 3 steps): 1.7 min on 16 vCPUs (Intel Xeon).", "Together these used 48 vCPU-minutes."]}}